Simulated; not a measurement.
{"formula": "La5Au2Ge2", "space_group": "Cmce", "property": "Bader charges", "method": {"name": "r²SCAN, with Bader's analysis of the density", "program": "our DFT code", "known_error": "In our tests on over 100 crystals, our DFT code's and VASP's mean charges of an element differed by 0.01 e in the median, and by about 0.3 e at most, in perchlorates, where our DFT code's match a calculation with all the electrons."}, "notes": ["Sites are numbered by element in the order of the structure's list, and are given only where an element's atoms differ by 0.05 e or more.", "A Bader charge is not an oxidation state: in a salt it's usually smaller, and in an alloy it also counts how the atoms share the space.", "Our own script averages the atoms' charges, and gives any maximum of the density on a bond between two like atoms of a non-metal or metalloid to those atoms.", "Electrons between the atoms, as in an electride, count as an atom's unless the density has a maximum there.", "The values leave out spin–orbit coupling."], "values": {"mean_charges_e": {"La": 1.36, "Au": -1.71, "Ge": -1.69}, "charges_of_unlike_sites_e": {"La1": 1.26, "La2": 1.38}, "mean_basin_volumes_Å3": {"La": 24.7, "Au": 37.0, "Ge": 31.5}}, "structure": {"cell": {"a": 15.745, "b": 8.149, "c": 8.132}, "sites": [["La", "4a", 0, 0, 0], ["La", "16g", 0.1363, 0.1724, 0.3361], ["Au", "8d", 0.2026, 0, 0], ["Ge", "8f", 0, 0.1289, 0.6295]], "relaxed_in": "r²SCAN", "starting_structure": "a calculated one from the Alexandria database"}, "ground_state": {"method": "r²SCAN", "program": "our DFT code", "energy_above_hull_meV_per_atom": 66, "magnetic_order": "none"}, "run_times": {"this_property": ["Our DFT code, r²SCAN single point with Bader charges (18 atoms, 200 k-points): 39 s on 16 vCPUs (Intel Xeon)."]}}